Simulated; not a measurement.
{"formula": "K4NiBr6", "space_group": "R-3c", "property": "Bader charges", "method": {"name": "r²SCAN+U+rVV10 (U = 2.4 eV on Ni), with Bader's analysis of the density", "program": "our DFT code", "known_error": "In our tests on over 100 crystals, our DFT code's and VASP's mean charges of an element differed by 0.01 e in the median, and by about 0.3 e at most, in perchlorates, where our DFT code's match a calculation with all the electrons."}, "notes": ["A Bader charge is not an oxidation state: in a salt it's usually smaller, and in an alloy it also counts how the atoms share the space.", "Our own script averages the atoms' charges, and gives any maximum of the density on a bond between two like atoms of a non-metal or metalloid to those atoms.", "The remaining notes are on the crystal's structure and ground state.", "In our tests on five chlorides and bromides, the gap in r²SCAN with a U was up to 1.5 eV too narrow.", "r²SCAN+U+rVV10 can choose the wrong magnetic order, or give one to a crystal that really has none."], "caution": "The crystal's structure or ground state is in some doubt; see the notes after the results.", "values": {"mean_charges_e": {"K": 0.84, "Ni": 1.04, "Br": -0.74}, "mean_basin_volumes_Å3": {"K": 21.4, "Ni": 11.7, "Br": 39.1}}, "structure": {"cell": {"a": 12.359, "c": 15.368}, "sites": [["K", "6a", 0, 0, 0.25], ["K", "18e", 0.3774, 0, 0.25], ["Ni", "6b", 0, 0, 0], ["Br", "36f", 0.0311, 0.1865, 0.4021]], "relaxed_in": "r²SCAN+U+rVV10 (U = 2.4 eV on Ni)", "starting_structure": "a guess, made by putting other elements into another crystal's structure, and relaxing or resizing it with learned potentials"}, "ground_state": {"method": "r²SCAN+U+rVV10", "program": "our DFT code", "energy_above_hull_meV_per_atom": 10, "magnetic_order": "ferromagnetic", "kind_of_order_is_decided_in_this_method": false}, "notes_on_the_results": {"notes": ["The basins leave out 2% of the cell, where the density is under 0.001 electrons per bohr³.", "The remaining notes are on the crystal's structure and ground state.", "The magnetic order is undecided, since the lowest states are too close to rank with confidence. The spins lie 7.6 Å or more apart and hardly couple, so they would be paramagnetic at all but the lowest temperatures.", "The gap depends on the order: in r²SCAN+U+rVV10 and on the same k-points, another state, with opposed spins and no net moment, has a gap that is 0.08 eV wider."]}, "run_times": {"this_property": ["Our DFT code, r²SCAN+U+rVV10 single point with Bader charges (22 atoms, 80 k-points, spin-polarised): 1.8 min on 16 vCPUs (Intel Xeon)."]}}